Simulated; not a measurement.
{"formula": "Cu(BF4)F", "space_group": "P4/n", "property": "refractive index and optical absorption", "method": {"name": "r²SCAN by independent particles, moved to HSE06's gap, without excitons, local fields, phonons or spin–orbit coupling", "program": "dft", "known_error": "We have no test on magnets, and in our tests on 54 other crystals with direct gaps over 1.2 eV, it missed the refractive index measured below the gap by 3% on average."}, "notes": ["The onsets share the error of HSE06's gap. In our tests on 44 magnetic insulators of 3d metals, HSE06 missed the measured gap, mostly an edge of absorption, by 0.7 eV on average, and was usually too wide.", "The remaining notes are on the crystal's structure and ground state.", "r²SCAN can choose the wrong magnetic order, or give one to a crystal that really has none."], "caution": "Some of these results are doubtful; see the notes after them.", "values": {"refractive_index_at_long_wavelengths": 1.44, "electronic_permittivity": 2.08, "refractive_index_at_589_nm": 1.45, "refractive_index_at_589_nm_by_polarisation": {"across c": 1.41, "along c": 1.53}, "birefringence_at_long_wavelengths": 0.11, "birefringence_at_589_nm": 0.121, "abbe_number": 64, "onset_of_direct_absorption_at_1_per_μm_eV": 4.98, "onset_above_band_gap_eV": 0.15, "onset_of_direct_absorption_at_10_per_μm_eV": 5.04, "direct_absorption_at_589_nm_per_μm": 0, "efficiency_of_an_ideal_solar_cell_0.5_μm_thick_by_direct_absorption_percent": 0.0}, "structure": {"origin_choice": 2, "cell": {"a": 6.355, "c": 3.735}, "sites": [["Cu", "2c", 0.25, 0.25, 0.1991], ["B", "2a", 0.25, 0.75, 0], ["F", "2c", 0.25, 0.25, 0.6996], ["F", "8g", 0.078, 0.69, 0.7883]], "relaxed_in": "r²SCAN", "starting_structure": "a guess, made by putting other elements into another crystal's structure, and relaxing or resizing it with learned potentials"}, "ground_state": {"method": "r²SCAN", "program": "dft", "energy_above_hull_meV_per_atom": 13, "magnetic_order": "antiferromagnetic"}, "notes_on_the_results": {"notes": ["Every transition is moved up by 3.51 eV, which makes the least direct gap 4.98 eV, as in HSE06. The band gap in HSE06 is 4.83 eV, and without phonons nothing is absorbed between the two.", "The transition across r²SCAN's least direct gap is forbidden or nearly so: its Kane energy 2|p|²/m is under 0.01 eV. The first transition at that point whose mean Kane energy is 1 eV or more lies 1.43 eV higher. But absorption is strong just above that gap, so the transition across the least direct gap doesn't describe the edge.", "Some polarisation reaches 1 per μm at 4.98 eV, but from 5.20 to 5.64 eV none does, and only at 5.71 eV do they all. By axis, it is first reached at 4.98 eV across c and 5.71 eV along c. In between, the strongest absorption falls back to 0.00 per μm, at 5.34 eV.", "Up to 12 eV, the mean ε₂, smoothed by 0.1 eV, has 5 peaks, of which the lowest in energy and the most prominent are 0.25 at 5.1 eV, 3.0 at 6.5 eV, 0.50 at 9.1 eV and 0.70 at 9.7 eV.", "The mean indices, the absorption, its onsets and the efficiency are from n and k averaged over the three principal polarisations, whose permittivities are the eigenvalues of the complex tensor. The electronic permittivity is the mean of those eigenvalues in the static limit, and so needn't be the mean index squared.", "At photon energies where a polarisation has a negative ε₁ and an ε₂ under 0.05, it reflects light and hardly absorbs it, so its k counts as zero in the absorption, the onsets and the efficiency.", "The shift exceeds the gap that it corrects, so the strength of the absorption near the edge is uncertain. Where that absorption is strong, the index is uncertain too, even at long wavelengths. In a magnet one shift for all transitions is crude, and those within an ion's own shell, which colour many such crystals, are missing. Local fields, which are strong in a molecule or a molecular ion, would lower the index most along its bonds, and can halve the birefringence.", "The remaining notes are on the crystal's structure and ground state.", "The crystal lies 13 meV per atom above another structure of this formula, one from Alexandria in space group C2/c.", "Without a U, the gap in r²SCAN of a compound with moments on an open d shell can be several times too narrow."]}, "run_times": {"this_property": ["HSE06 single point (28 atoms, 32 k-points, spin-polarised): 33 s on 16 vCPUs (AMD EPYC).", "r²SCAN single point with independent-particle optics (28 atoms, 144 k-points, 36-point k-mesh for the optics, 186 bands, k·p interpolation between the k-points, spin-polarised): 43 s on 16 vCPUs (AMD EPYC).", "r²SCAN single point with independent-particle optics (28 atoms, 144 k-points, 1 k-point for the optics, 35 empty bands, spin-polarised): 26 s on 16 vCPUs (AMD EPYC).", "Together these used 27 vCPU-minutes."]}}